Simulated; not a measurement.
{"formula": "Sr2ZnNi2(PO4)4", "space_group": "P1", "property": "Bader charges", "method": {"name": "r²SCAN+U (U = 2.4 eV on Ni), with Bader's analysis of the density", "program": "our DFT code", "known_error": "In our tests on over 100 crystals, our DFT code's and VASP's mean charges of an element differed by 0.01 e in the median, and by about 0.3 e at most, in perchlorates, where our DFT code's match a calculation with all the electrons."}, "notes": ["Sites are numbered by element in the order of the structure's list, and are given only where an element's atoms differ by 0.05 e or more.", "A Bader charge is not an oxidation state: in a salt it's usually smaller, and in an alloy it also counts how the atoms share the space.", "Our own script averages the atoms' charges, and gives any maximum of the density on a bond between two like atoms of a non-metal or metalloid to those atoms.", "The remaining notes are on the crystal's structure and ground state.", "In our tests on oxides, the gap in r²SCAN with a U missed measured ones by 0.5 eV on average, and was about as often too wide as too narrow.", "r²SCAN+U can choose the wrong magnetic order, or give one to a crystal that really has none."], "caution": "The crystal's structure or ground state is in some doubt; see the notes after the results.", "structure": {"cell": {"a": 5.432, "b": 6.932, "c": 9.017, "alpha": 110.42, "beta": 101.4, "gamma": 99.3}, "sites": [["Sr", "1a", 0, 0, 0], ["Sr", "1a", 0.5218, 0.4134, 0.8957], ["Zn", "1a", 0.7513, 0.6895, 0.5511], ["Ni", "1a", 0.1102, 0.3541, 0.3917], ["Ni", "1a", 0.4034, 0.0619, 0.5004], ["P", "1a", 0.1761, 0.6293, 0.1868], ["P", "1a", 0.3444, 0.7808, 0.7078], ["P", "1a", 0.6059, 0.2302, 0.2466], ["P", "1a", 0.9134, 0.1874, 0.6429], ["O", "1a", 0.0343, 0.2138, 0.8176], ["O", "1a", 0.0662, 0.7315, 0.7227], ["O", "1a", 0.1125, 0.4066, 0.1944], ["O", "1a", 0.1437, 0.2605, 0.5744], ["O", "1a", 0.1705, 0.7919, 0.3567], ["O", "1a", 0.3673, 0.6122, 0.5391], ["O", "1a", 0.3787, 0.1557, 0.3101], ["O", "1a", 0.4285, 0.6672, 0.1446], ["O", "1a", 0.4163, 0.0004, 0.7032], ["O", "1a", 0.5009, 0.195, 0.069], ["O", "1a", 0.5424, 0.7583, 0.8413], ["O", "1a", 0.7113, 0.3183, 0.6373], ["O", "1a", 0.7627, 0.957, 0.5241], ["O", "1a", 0.765, 0.4581, 0.365], ["O", "1a", 0.8298, 0.1129, 0.2611], ["O", "1a", 0.9599, 0.6588, 0.0655]], "relaxed_in": "r²SCAN+U (U = 2.4 eV on Ni)", "starting_structure": "a calculated one from the Materials Project"}, "values": {"mean_charges_e": {"Sr": 1.72, "Zn": 1.42, "Ni": 1.48, "P": 3.86, "O": -1.45}, "charges_of_unlike_sites_e": {"Ni1": 1.5, "Ni2": 1.45, "O1": -1.55, "O2": -1.52, "O3": -1.43, "O4": -1.42, "O5": -1.2, "O6": -1.37, "O7": -1.5, "O8": -1.45, "O9": -1.52, "O10": -1.56, "O11": -1.55, "O12": -1.51, "O13": -1.47, "O14": -1.46, "O15": -1.33, "O16": -1.4}, "mean_basin_volumes_Å3": {"Sr": 16.9, "Zn": 10.1, "Ni": 8.4, "P": 2.8, "O": 14.4}}, "ground_state": {"method": "r²SCAN+U", "program": "our DFT code", "energy_above_hull_meV_per_atom": 92, "magnetic_order": "ferrimagnetic", "kind_of_order_is_decided_in_this_method": false}, "notes_on_the_results": {"notes": ["The remaining notes are on the crystal's structure and ground state.", "Started from a learned potential's guess instead, DFT relaxes the crystal into another form, with space group P1 and 12.15 Å³ per atom, which is 6 meV per atom lower, and which the energy above the hull doesn't count.", "The magnetic order is undecided, since the lowest states are too close to rank with confidence."]}, "run_times": {"this_property": ["Our DFT code, r²SCAN+U single point with Bader charges (25 atoms, 140 k-points, spin-polarised): 2.6 min on 16 vCPUs (AMD EPYC)."]}}